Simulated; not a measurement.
{"formula": "Y6Ru2Bi", "space_group": "Immm", "property": "Mössbauer parameters", "of": {"nucleus": "99Ru"}, "method": {"name": "r²SCAN", "program": "dft", "known_error": "In our tests its isomer shifts missed 11 measured ones by 0.06 mm/s on average, of a range of 1.9."}, "notes": ["The parameters are for atoms at rest. Velocities are for the γ ray of 89.4 keV. The coupling is eQVzz, for the excited level's tabulated quadrupole moment Q of +231 mb (Stone, IAEA, INDC(NDS)-0833, 2021). A site's number counts its element's sites in the structure's order.", "The hyperfine field rests on the calculated magnetic order, leaves out its orbital and dipolar parts, which can be as large, and isn't given as a value. In our tests on two oxides, with parallel spins, it was 0.9 and 2.9 times the measured one.", "The isomer shift is against Ru metal, from the density at the nucleus by a straight line that is fitted to the measured shifts of 11 sites. Four of those are complex ions, which we calculated in salts of our own choice. We haven't compared this nucleus's calculated couplings with measured ones.", "Spin–orbit coupling is left out, which can move the gradients at and beside Bi. In our tests it moved some heavy elements' by next to nothing, and Bi's in Bi₂Se₃ by over half.", "The gradients are those of the magnetic state, whose order, uneven filling of the orbitals or slight distortion can give a site a gradient or an asymmetry that the structure's symmetry forbids."], "caution": "The crystal's structure or ground state is in some doubt; see the notes after the results.", "structure": {"cell": {"a": 9.557, "b": 9.797, "c": 10.304}, "sites": [["Y", "8l", 0, 0.288, 0.2369], ["Y", "8m", 0.1827, 0, 0.1711], ["Y", "8n", 0.285, 0.3183, 0], ["Ru", "4g", 0, 0.1681, 0], ["Ru", "4i", 0, 0, 0.3777], ["Bi", "2b", 0, 0.5, 0.5], ["Bi", "2d", 0.5, 0, 0.5]], "relaxed_in": "r²SCAN", "starting_structure": "a calculated one from the Alexandria database"}, "values": {"sites": {"Ru1": {"isomer_shift_mm_per_s": 0.11, "quadrupole_coupling_mm_per_s": 1.17, "Vzz_1e21_V_per_m2": 15.1, "asymmetry": 0.4, "Vzz_axis": "along c", "contact_hyperfine_field_T": null}, "Ru2": {"isomer_shift_mm_per_s": 0.21, "quadrupole_coupling_mm_per_s": -0.62, "Vzz_1e21_V_per_m2": -8.07, "asymmetry": 0.16, "Vzz_axis": "along b", "contact_hyperfine_field_T": null}}, "mean_isomer_shift_mm_per_s": 0.16}, "ground_state": {"method": "r²SCAN", "program": "dft", "energy_above_hull_meV_per_atom": 56, "magnetic_order": "ferromagnetic", "kind_of_order_is_decided_in_this_method": false}, "notes_on_the_results": {"notes": ["At Ru1 the calculation gives a contact hyperfine field of −1.7 T, counted as positive along the crystal's net spin moment.", "At Ru2 the calculation gives a contact hyperfine field of +1.2 T, counted as positive along the crystal's net spin moment.", "By Löwdin's projections, Ru1's d orbitals hold 7.60 electrons, and dxy + dx²−y² − (dxz + dyz)/2 − dz² is −0.07, with z along the axis of Vzz; Ru2's d orbitals hold 7.57 electrons, and dxy + dx²−y² − (dxz + dyz)/2 − dz² is +0.05, with z along the axis of Vzz. These counts move charge from anions to cations, so they compare only between sites with like neighbours, and to about 0.03 electron. A positive imbalance makes Vzz more positive, but uneven p orbitals, which aren't counted, often outweigh it.", "The remaining notes are on the crystal's structure and ground state.", "The magnetic order is undecided, since no order with opposed spins was tried. DFT often gives a metal weak moments that the real one lacks, so this one's may not be real."]}, "run_times": {"this_property": ["r²SCAN single point with electric field gradients, 2 runs (18 atoms, spin-polarised): 95 s (192 k-points) and 3.7 min (500 k-points) on 16 vCPUs (Intel Xeon).", "r²SCAN single point (18 atoms, 192 k-points, spin-polarised): 3.9 min on 16 vCPUs (Intel Xeon).", "Together these used 2.5 vCPU-hours."]}}